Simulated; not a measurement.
{"subject": "Diffusion of Ru in place of Ti, with one Ti vacancy, along the (131) twin boundary of TiSi2 (C54)", "series": ["Vacancies, alone or with a guest, diffusing along the (131) twin boundary of TiSi2 (C54), in which the moving element changes", "Diffusion of Ru in place of Ti, with one Ti vacancy, along grain boundaries of TiSi2 (C54), in which the boundary changes"], "method": "Plane-wave PAW r²SCAN, at a cutoff of 450 eV, with no spin–orbit coupling, zero-point energy, tunnelling or entropy. The periodic cell has 144 sites and one defect, 8.3 Å from its images. Its size is fixed, as are the atoms at its second boundary, 13.7 Å away. The perfect crystal's cell has 96 sites, and meshes that are about as dense. A learned potential proposed the defect's forms and the hops between them, some of several atoms at once, within about 4.5 Å of the boundary. An optimiser of ours then relaxed on r²SCAN's forces the forms that might be lowest, and the forms and saddles of the lowest routes, aiming at 0.03 eV/Å, on 5 k-points and with a Gaussian smearing of 0.25 eV. Those runs had no spin. It passed by those of the host's hops that the potential, corrected by the case's DFT results, put about 0.3 eV or more under their route's top. For some lesser hop it found only a path that stays under the route's top, and no saddle. Hops in which atoms pass from site to site in a ring round the cell, or that take an antisite about half its width from the rest of the defect, were left out. Each relaxed hop was traced from end to end, in steps that move no atom by more than about 1 Å, so a short one may have no points but its ends and its top. No frequencies were calculated. Each energy is a single point on 27 k-points, with a search for lower electronic states, extrapolated from a smearing of 0.15 eV. There the program solves a few k-points and interpolates to the rest, and the search's trials take a coarser mesh. The other methods are such single points on r²SCAN's deciding structures, on 27 k-points, scaled to their own volume of TiSi2: PBEsol (360 eV, lengths × 0.996) and RPBE (360 eV, lengths × 1.0114). Lengths, charges and moments are r²SCAN's. A route is a chain of hops that carries Ru on without end, at least partly along the named direction, and its migration barrier is its highest point over that defect's lowest form. A guest and its vacancy or extra atom travel together, within about half the cell's width, so routes on which they part are left out. Of the host's atoms only Ti was sent from site to site, so forms and routes with antisites weren't sought, though any that turned up count. They could raise or lower the barrier. Each migration barrier counts from the lowest state in its own cell, so where the boundary binds the mover it can have a higher one than the crystal and still carry more.", "known_errors": "In random cases without a gap, a second search, twice as hard and on another potential, changed the easiest direction's value by 0.03 eV on average (2% of the mean value), and by over 0.1 eV in 4 of 32, and the other direction's by 0.02 eV on average (1% of the mean value), and by over 0.1 eV in 3 of 32. In tests, mostly of metals' grain boundaries, a new search in a cell of about twice the area changed the easiest direction's value by 0.15 eV on average (8% of the mean value), and by over 0.1 eV in 7 of 12, and the other direction's by 0.13 eV on average (6% of the mean value), and by over 0.1 eV in 3 of 11. One ordered boundary or interface at 0 K isn't a real one, which is more disordered and has many routes. ", "lab_check": "Too few measurements could be compared to pass or fail our migration barriers in conducting compounds. The mean error of r²SCAN was 1.56 eV for 3 loosely measured activation energies of guests in films of TiN (205% of their size, with all of ours too high). Such measurements disagree widely, and a film may have open gaps between its grains.", "clean_boundary": {"method": "r²SCAN", "crystal": "C54", "disorientation_deg": 66.71, "energy_J_m2": 0.543, "excess_volume_A": -0.03, "work_of_separation_J_m2": 3.09, "roomiest_hole_radius_A": 1.89, "roomiest_hole_radius_in_the_bulk_A": 1.74, "repeat_in_coincidence_cells": 1, "found_by": "A search of 1,175 trials on interatomic potentials, ranked by the learned PET-MAD, varied the grains' slide, the boundary's number of atoms and its repeat, at the crystal's composition. r²SCAN relaxed the lowest candidates, and this is the lowest of those that ended soundly, or the simplest that ties with it."}, "doubts": ["At the boundary a lone Ti vacancy's lowest route passes through antisites in r²SCAN. Those weren't sought systematically beside the guest, so the guest's barrier may be too high, and its values don't compare with that vacancy's.", "Some of these results are doubtful; see the notes after them."], "in_the_perfect_crystal": [{"defect": "Ru in place of Ti, with one Ti vacancy", "searched": {"PET-MAD": {"starts": 30, "forms": 23, "paths": 148}, "r²SCAN": {"forms": 8, "paths": 7, "further_tops_looked_at": 18}}, "forms": [{"form": "A", "Ru": {"neighbours_A": {"Si": [2.49, 2.52, 2.52, 2.54, 2.67, 2.74, 2.77, 2.77, 2.78, 2.82], "Ti": [3.17, 3.2, 3.22]}, "next_atom_beyond_those_A": 4.14, "Voronoi_volume_A3": 14.0, "from_the_nearest_Ti_site_A": 0.02, "Bader_charge_e": -0.71}, "emptiest_Ti_site_before_it_was_emptied": {"neighbours_A": {"Si": [2.55, 2.55, 2.55, 2.55, 2.74, 2.74, 2.74, 2.74, 2.78, 2.78], "Ti": [3.19, 3.19, 3.19, 3.19]}, "next_atom_beyond_those_A": 4.18, "Voronoi_volume_A3": 14.0}, "nearest_atom_to_that_site_now_A": 2.38, "Ru_to_that_A": 3.2, "over_the_lowest_form_eV": {"r²SCAN": 0.0}}, {"form": "B", "Ru": {"neighbours_A": {"Si": [2.51, 2.53, 2.53, 2.54, 2.74, 2.75, 2.76, 2.77, 2.79, 2.83], "Ti": [3.19, 3.2, 3.21, 3.22]}, "next_atom_beyond_those_A": 4.14, "Voronoi_volume_A3": 14.1, "from_the_nearest_Ti_site_A": 0.03, "Bader_charge_e": -0.68}, "emptiest_Ti_site_before_it_was_emptied": {"neighbours_A": {"Si": [2.55, 2.55, 2.55, 2.55, 2.74, 2.74, 2.74, 2.74, 2.78, 2.78], "Ti": [3.19, 3.19, 3.19, 3.19]}, "next_atom_beyond_those_A": 4.18, "Voronoi_volume_A3": 14.0}, "nearest_atom_to_that_site_now_A": 2.42, "Ru_to_that_A": 4.79, "over_the_lowest_form_eV": {"r²SCAN": 0.32}}], "main_hops": [{"hop": 1, "between_forms": ["A", "A"], "atoms_that_move_A": [["Ru", 3.2]], "Ru_at_the_top": {"neighbours_A": {"Si": [2.23, 2.26, 2.4, 2.54, 2.55, 2.62, 2.86]}, "next_atom_beyond_those_A": 3.41, "Voronoi_volume_A3": 15.3, "Bader_charge_e": -1.18}, "top_over_its_two_ends_eV": {"r²SCAN": [4.12, 4.12]}, "top_over_the_lowest_form_eV": {"r²SCAN": 4.12}}, {"hop": 2, "between_forms": ["one that isn't listed", "one that isn't listed"], "atoms_that_move_A": [["Ti", 3.28]], "Ti_at_the_top": {"neighbours_A": {"Si": [2.4, 2.4, 2.46, 2.46]}, "next_atom_beyond_those_A": 3.04, "Voronoi_volume_A3": 18.0, "Bader_charge_e": 1.21}, "top_over_the_lowest_form_eV": {"r²SCAN": 4.19}}, {"hop": 3, "between_forms": ["B", "one that isn't listed"], "atoms_that_move_A": [["Ti", 3.27]], "Ti_at_the_top": {"neighbours_A": {"Si": [2.39, 2.41, 2.45, 2.48]}, "next_atom_beyond_those_A": 2.93, "Voronoi_volume_A3": 17.8, "Bader_charge_e": 1.22}, "top_over_the_lowest_form_eV": {"r²SCAN": 4.2}}, {"hop": 4, "between_forms": ["A", "B"], "atoms_that_move_A": [["Ti", 3.25]], "Ti_at_the_top": {"neighbours_A": {"Si": [2.39, 2.4, 2.41, 2.5]}, "next_atom_beyond_those_A": 2.97, "Voronoi_volume_A3": 17.7, "Bader_charge_e": 1.21}, "top_over_its_two_ends_eV": {"r²SCAN": [4.21, 3.89]}, "top_over_the_lowest_form_eV": {"r²SCAN": 4.21}}], "lowest_route_in_any_direction": {"hops_in_a_repeat": 14, "repeat_A": 4.88, "highest_hop": 4, "migration_barrier_eV": {"r²SCAN": 4.21, "PBEsol": 4.21, "RPBE": 3.9}}}], "at_the_boundary": [{"defect": "Ru in place of Ti, with one Ti vacancy", "searched": {"PET-MAD": {"starts": 128, "forms": 209, "paths": 583}, "r²SCAN": {"forms": 41, "paths": 31, "further_tops_looked_at": 30}}, "forms": [{"form": "A", "Ru": {"height_A": 1.39, "neighbours_A": {"Si": [2.48, 2.48, 2.5, 2.55, 2.57, 2.58, 2.66, 2.7, 2.78], "Ti": [3.09, 3.16, 3.2, 3.22]}, "next_atom_beyond_those_A": 4.08, "Voronoi_volume_A3": 13.6, "from_the_nearest_Ti_site_A": 0.1, "Bader_charge_e": -0.78}, "emptiest_Ti_site_before_it_was_emptied": {"height_A": 1.81, "neighbours_A": {"Si": [2.49, 2.51, 2.57, 2.64, 2.7, 2.71, 2.73, 2.81, 2.83, 2.84]}, "next_atom_beyond_those_A": 3.13, "Voronoi_volume_A3": 14.3}, "nearest_atom_to_that_site_now_A": 2.15, "Ru_to_that_A": 3.19, "over_the_lowest_form_eV": {"r²SCAN": 0.0}}, {"form": "B", "Ru": {"height_A": 1.12, "neighbours_A": {"Si": [2.45, 2.46, 2.57, 2.58, 2.58, 2.63, 2.65, 2.67, 2.68]}, "next_atom_beyond_those_A": 3.08, "Voronoi_volume_A3": 13.5, "from_the_nearest_Ti_site_A": 0.19, "Bader_charge_e": -0.83}, "emptiest_Ti_site_before_it_was_emptied": {"height_A": 1.81, "neighbours_A": {"Si": [2.49, 2.51, 2.57, 2.64, 2.7, 2.71, 2.73, 2.81, 2.83, 2.84]}, "next_atom_beyond_those_A": 3.13, "Voronoi_volume_A3": 14.3}, "nearest_atom_to_that_site_now_A": 2.16, "Ru_to_that_A": 4.02, "over_the_lowest_form_eV": {"r²SCAN": 0.2}}, {"form": "C", "Ru": {"height_A": 2.6, "neighbours_A": {"Si": [2.49, 2.51, 2.54, 2.54, 2.59, 2.67, 2.73, 2.78, 2.81, 2.93], "Ti": [3.18, 3.23, 3.25]}, "next_atom_beyond_those_A": 4.04, "Voronoi_volume_A3": 14.0, "from_the_nearest_Ti_site_A": 0.05, "Bader_charge_e": -0.72}, "emptiest_Ti_site_before_it_was_emptied": {"height_A": 0.96, "neighbours_A": {"Si": [2.52, 2.57, 2.57, 2.59, 2.59, 2.65, 2.71, 2.74, 2.77]}, "next_atom_beyond_those_A": 3.11, "Voronoi_volume_A3": 14.2}, "nearest_atom_to_that_site_now_A": 2.29, "Ru_to_that_A": 3.19, "over_the_lowest_form_eV": {"r²SCAN": 0.35}}, {"form": "D", "Ru": {"height_A": 1.19, "neighbours_A": {"Si": [2.43, 2.46, 2.52, 2.55, 2.57, 2.6, 2.62, 2.64, 2.68]}, "next_atom_beyond_those_A": 3.09, "Voronoi_volume_A3": 13.3, "from_the_nearest_Ti_site_A": 0.23, "Bader_charge_e": -0.91}, "emptiest_Ti_site_before_it_was_emptied": {"height_A": 2.62, "neighbours_A": {"Si": [2.51, 2.55, 2.56, 2.57, 2.69, 2.72, 2.74, 2.75, 2.8, 2.85], "Ti": [3.11, 3.19, 3.22, 3.23]}, "next_atom_beyond_those_A": 4.09, "Voronoi_volume_A3": 14.1}, "nearest_atom_to_that_site_now_A": 2.31, "Ru_to_that_A": 3.07, "over_the_lowest_form_eV": {"r²SCAN": 0.63}}, {"form": "E", "Ru": {"height_A": 2.09, "neighbours_A": {"Si": [2.43, 2.43, 2.44, 2.61, 2.63, 2.64, 2.67, 2.75, 2.76], "Ti": [3.02]}, "next_atom_beyond_those_A": 3.07, "Voronoi_volume_A3": 13.4, "from_the_nearest_Ti_site_A": 0.3, "Bader_charge_e": -0.82}, "emptiest_Ti_site_before_it_was_emptied": {"height_A": 1.34, "neighbours_A": {"Si": [2.5, 2.54, 2.55, 2.56, 2.6, 2.63, 2.69, 2.72, 2.78], "Ti": [3.11, 3.13, 3.16, 3.18, 3.25]}, "next_atom_beyond_those_A": 4.08, "Voronoi_volume_A3": 14.0}, "nearest_atom_to_that_site_now_A": 2.32, "Ru_to_that_A": 4.6, "over_the_lowest_form_eV": {"r²SCAN": 1.03}}, {"form": "F", "Ru": {"height_A": 1.23, "neighbours_A": {"Si": [2.41, 2.45, 2.54, 2.57, 2.58, 2.6, 2.62, 2.63, 2.73]}, "next_atom_beyond_those_A": 3.08, "Voronoi_volume_A3": 13.2, "from_the_nearest_Ti_site_A": 0.28, "Bader_charge_e": -0.93}, "emptiest_Ti_site_before_it_was_emptied": {"height_A": 3.57, "neighbours_A": {"Si": [2.54, 2.55, 2.55, 2.57, 2.62, 2.68, 2.73, 2.76, 2.77, 2.79], "Ti": [3.19, 3.19, 3.22, 3.27]}, "next_atom_beyond_those_A": 4.13, "Voronoi_volume_A3": 13.9}, "nearest_atom_to_that_site_now_A": 2.41, "Ru_to_that_A": 5.31, "over_the_lowest_form_eV": {"r²SCAN": 1.03}}, {"form": "G", "Ru": {"height_A": 1.41, "neighbours_A": {"Si": [2.48, 2.49, 2.5, 2.56, 2.57, 2.63, 2.67, 2.78, 2.81], "Ti": [3.08]}, "next_atom_beyond_those_A": 3.14, "Voronoi_volume_A3": 13.8, "from_the_nearest_Ti_site_A": 0.14, "Bader_charge_e": -0.73}, "emptiest_Ti_site_before_it_was_emptied": {"height_A": 2.62, "neighbours_A": {"Si": [2.51, 2.55, 2.56, 2.57, 2.69, 2.72, 2.74, 2.75, 2.8, 2.85], "Ti": [3.11, 3.19, 3.22, 3.23]}, "next_atom_beyond_those_A": 4.09, "Voronoi_volume_A3": 14.1}, "nearest_atom_to_that_site_now_A": 2.35, "Ru_to_that_A": 6.01, "over_the_lowest_form_eV": {"r²SCAN": 1.39}}, {"form": "H", "Ru": {"height_A": 1.41, "neighbours_A": {"Si": [2.48, 2.49, 2.49, 2.56, 2.59, 2.65, 2.67, 2.78, 2.82], "Ti": [3.08]}, "next_atom_beyond_those_A": 3.15, "Voronoi_volume_A3": 13.9, "from_the_nearest_Ti_site_A": 0.13, "Bader_charge_e": -0.74}, "emptiest_Ti_site_before_it_was_emptied": {"height_A": 3.23, "neighbours_A": {"Si": [2.54, 2.54, 2.55, 2.56, 2.63, 2.71, 2.75, 2.75, 2.79, 2.81], "Ti": [3.14, 3.21, 3.22, 3.22]}, "next_atom_beyond_those_A": 4.11, "Voronoi_volume_A3": 14.0}, "nearest_atom_to_that_site_now_A": 2.31, "Ru_to_that_A": 5.06, "over_the_lowest_form_eV": {"r²SCAN": 1.42}}, {"form": "I", "Ru": {"height_A": 1.04, "neighbours_A": {"Si": [2.37, 2.39, 2.4, 2.48, 2.5, 2.61, 2.61, 2.85], "Ti": [2.91]}, "next_atom_beyond_those_A": 3.1, "Voronoi_volume_A3": 13.4, "from_the_nearest_Ti_site_A": 2.43, "Bader_charge_e": -1.08}, "antisites": ["Ru on Si, 2.6 Å from the empty site"], "atoms_between_sites": ["Si"], "element_of_the_empty_site": "Ti", "emptiest_Ti_site_before_it_was_emptied": {"height_A": 1.34, "neighbours_A": {"Si": [2.5, 2.54, 2.55, 2.56, 2.6, 2.63, 2.69, 2.72, 2.78], "Ti": [3.11, 3.13, 3.16, 3.18, 3.25]}, "next_atom_beyond_those_A": 4.08, "Voronoi_volume_A3": 14.0}, "nearest_atom_to_that_site_now_A": 2.32, "Ru_to_that_A": 2.58, "host_atoms_well_off_their_sites": 1, "over_the_lowest_form_eV": {"r²SCAN": 2.45}}], "main_hops": [{"hop": 1, "between_forms": ["D", "C"], "atoms_that_move_A": [["Ru", 3.07]], "Ru_at_the_top": {"height_A": 2.09, "neighbours_A": {"Si": [2.28, 2.32, 2.38, 2.43, 2.57, 2.68, 2.73]}, "next_atom_beyond_those_A": 3.06, "Voronoi_volume_A3": 15.0, "Bader_charge_e": -1.02}, "top_over_its_two_ends_eV": {"r²SCAN": [3.36, 3.65]}, "top_over_the_lowest_form_eV": {"r²SCAN": 3.99}}, {"hop": 2, "between_forms": ["one that isn't listed", "one that isn't listed"], "atoms_that_move_A": [["Ti", 3.18]], "Ti_at_the_top": {"height_A": 1.6, "neighbours_A": {"Si": [2.44, 2.46, 2.5, 2.51, 2.76], "Ti": [3.01]}, "next_atom_beyond_those_A": 3.09, "Voronoi_volume_A3": 17.5, "Bader_charge_e": 1.24}, "top_over_the_lowest_form_eV": {"r²SCAN": 4.06}}, {"hop": 3, "between_forms": ["B", "F"], "atoms_that_move_A": [["Ti", 3.25]], "Ti_at_the_top": {"height_A": 2.79, "neighbours_A": {"Si": [2.38, 2.41, 2.44, 2.48]}, "next_atom_beyond_those_A": 2.99, "Voronoi_volume_A3": 17.7, "Bader_charge_e": 1.21}, "top_over_its_two_ends_eV": {"r²SCAN": [3.93, 3.1]}, "top_over_the_lowest_form_eV": {"r²SCAN": 4.13}}, {"hop": 4, "between_forms": ["I", "E"], "atoms_that_move_A": [["Si", 2.49], ["Ru", 2.46]], "Ru_at_the_top": {"height_A": 0.51, "neighbours_A": {"Si": [2.26, 2.28, 2.31, 2.39, 2.46, 2.62]}, "next_atom_beyond_those_A": 3.06, "Voronoi_volume_A3": 14.7, "Bader_charge_e": -1.31}, "top": "A saddle that converged only to 0.16 eV/Å.", "top_over_its_two_ends_eV": {"r²SCAN": [1.91, 3.33]}, "top_over_the_lowest_form_eV": {"r²SCAN": 4.36}}, {"hop": 5, "between_forms": ["one that isn't listed", "one that isn't listed"], "atoms_that_move_A": [["Ti", 3.27]], "Ti_at_the_top": {"height_A": 3.9, "neighbours_A": {"Si": [2.39, 2.41, 2.45, 2.51]}, "next_atom_beyond_those_A": 2.9, "Voronoi_volume_A3": 17.7, "Bader_charge_e": 1.22}, "top_over_the_lowest_form_eV": {"r²SCAN": 4.4}}, {"hop": 6, "between_forms": ["G", "H"], "atoms_that_move_A": [["Ti", 3.29]], "Ti_at_the_top": {"height_A": 2.55, "neighbours_A": {"Si": [2.38, 2.41, 2.48, 2.61, 2.68, 2.88, 3.09, 3.11]}, "next_atom_beyond_those_A": 3.47, "Voronoi_volume_A3": 17.6, "Bader_charge_e": 1.25}, "top_over_its_two_ends_eV": {"r²SCAN": [3.1, 3.07]}, "top_over_the_lowest_form_eV": {"r²SCAN": 4.49}}], "lowest_route_along_[10-1]": {"hops_in_a_repeat": 12, "repeat_A": {"[10-1]": 4.89, "normal to [10-1]": 0.0}, "highest_hop": 3, "migration_barrier_eV": {"r²SCAN": 4.13, "PBEsol": 4.06, "RPBE": 3.77}}, "lowest_route_along_the_normal_to_[10-1]": {"hops_in_a_repeat": 24, "repeat_A": {"[10-1]": 1.38, "normal to [10-1]": 7.48}, "highest_hop": 6, "migration_barrier_eV": {"r²SCAN": 4.49, "PBEsol": 4.47, "RPBE": 4.13}}}], "result": {"in the perfect crystal": {"migration_barrier_eV": {"r²SCAN": 4.21, "PBEsol": 4.21, "RPBE": 3.9}}, "along [10-1]": {"migration_barrier_eV": {"r²SCAN": 4.13, "PBEsol": 4.06, "RPBE": 3.77}}, "along the normal to [10-1]": {"migration_barrier_eV": {"r²SCAN": 4.49, "PBEsol": 4.47, "RPBE": 4.13}}, "segregation_energy_eV_negative_if_bound": {"r²SCAN": -1.09, "PBEsol": -1.01, "RPBE": -0.98}, "easiest_top_over_the_lowest_state_in_the_perfect_crystal_eV": {"r²SCAN": 3.05, "PBEsol": 3.05, "RPBE": 2.79}, "easiest_direction_less_the_perfect_crystal_eV": {"r²SCAN": -0.08, "PBEsol": -0.15, "RPBE": -0.13}, "agreement": "The methods agree on the sign. In r²SCAN, PBEsol and RPBE the migration barrier is lower along the boundary. They span 0.07 eV, or 47% of the largest.", "with_the_segregation_energy_counted": {"about": "That difference plus the segregation energy is the change in the activation energy of the flux that this defect carries, while it's dilute and in equilibrium with the perfect crystal. A strongly bound one soon fills its sites, and then gains less. Another defect may carry more.", "easiest_direction_less_the_perfect_crystal_eV": {"r²SCAN": -1.17, "PBEsol": -1.16, "RPBE": -1.11}, "agreement": "The methods agree on the sign. In r²SCAN, PBEsol and RPBE that flux has a lower activation energy along the boundary. They span 0.06 eV, or 5% of the largest."}, "log10_rates": {"about": "The common logarithm of (kT/h) exp(−E/kT), per second, with that migration barrier as E. The prefactor is assumed, and entropies and correlation are left out, so it may be off by a few powers of ten. It's for a defect that is already there.", "at_100_C": {"easiest direction": {"r²SCAN": -42.9, "PBEsol": -41.9, "RPBE": -38.0, "spread": 4.9}, "perfect crystal": {"r²SCAN": -44.0, "PBEsol": -44.0, "RPBE": -39.8, "spread": 4.2}}, "at_400_C": {"easiest direction": {"r²SCAN": -17.8, "PBEsol": -17.2, "RPBE": -15.1, "spread": 2.7}, "perfect crystal": {"r²SCAN": -18.4, "PBEsol": -18.4, "RPBE": -16.1, "spread": 2.3}}}}, "structures": {"of": "Ru in place of Ti, with one Ti vacancy, at the boundary, relaxed in r²SCAN", "cell_A": [[6.2638, 7.4844, 0.0], [-3.5063, 7.4844, 0.0], [0.0, 0.0, 27.4326]], "boundary_at_z_A": 13.72, "symbols": "Si Si Si Si Si Si Si Si Si Si Si Si Si Si Si Si Ti Ti Ti Ti Ti Ti Ti Ti Si Si Si Si Si Si Si Si Si Si Si Si Si Si Si Si Si Si Si Si Si Si Si Si Si Si Si Si Si Si Si Si Si Si Si Si Si Si Si Si Si Si Si Si Si Si Si Si Si Si Si Si Si Si Si Si Si Si Si Si Si Si Si Si Si Si Si Si Si Si Si Si Si Si Si Si Si Si Si Si Ti Ti Ti Ti Ti Ti Ti Ti Ti Ti Ti Ti Ti Ti Ti Ti Ti Ti Ti Ti Ti Ti Ti Ti Ti Ti Ti Ti Ti Ti Ti Ti Ti Ti Ti Ti Ti Ti Ru", "lowest_form_A": [[5.22, 5.35, 0.4], [2.6, 0.58, 0.45], [0.2, 0.77, 0.92], [3.83, 3.39, 1.12], [1.33, 4.38, 25.55], [2.51, 1.89, 25.68], [2.54, 6.44, 25.9], [4.92, 1.69, 26.01], [6.6, 12.84, 0.4], [3.98, 8.06, 0.45], [1.58, 8.26, 0.92], [5.21, 10.88, 1.12], [2.71, 11.86, 25.55], [3.89, 9.37, 25.68], [3.92, 13.92, 25.9], [6.3, 9.17, 26.01], [1.4, 2.96, 0.41], [2.74, 5.87, 0.96], [4.99, 6.91, 25.63], [3.79, 4.06, 26.09], [2.78, 10.45, 0.41], [4.12, 13.36, 0.96], [6.37, 14.4, 25.63], [5.17, 11.55, 26.09], [2.57, 1.94, 2.67], [1.44, 4.5, 2.74], [3.87, 4.82, 3.24], [2.68, 7.36, 3.31], [1.4, 5.98, 4.98], [3.75, 1.03, 5.03], [1.3, 1.36, 5.53], [5.02, 3.88, 5.58], [3.74, 2.49, 7.24], [2.58, 5.02, 7.31], [5.01, 5.36, 7.81], [2.46, 0.41, 7.9], [2.57, 6.52, 9.56], [4.88, 1.58, 9.64], [2.42, 1.87, 10.18], [1.29, 4.43, 10.1], [4.83, 2.98, 11.92], [3.73, 5.63, 12.01], [3.37, 0.89, 12.21], [1.3, 5.82, 12.28], [1.12, 2.14, 14.06], [3.69, 6.93, 14.18], [6.1, 6.75, 14.58], [2.48, 4.1, 14.8], [3.71, 5.57, 16.37], [4.85, 3.0, 16.43], [2.4, 2.66, 16.92], [3.6, 0.15, 16.98], [4.87, 1.51, 18.66], [2.51, 6.47, 18.71], [4.96, 6.13, 19.19], [1.25, 3.6, 19.27], [2.52, 5.0, 20.91], [3.68, 2.46, 21.0], [1.25, 2.12, 21.5], [3.78, 7.08, 21.57], [3.67, 0.99, 23.24], [1.36, 5.95, 23.26], [3.81, 5.59, 23.76], [4.95, 3.08, 23.83], [3.95, 9.43, 2.67], [2.82, 11.98, 2.74], [5.25, 12.31, 3.24], [4.05, 14.84, 3.31], [2.78, 13.46, 4.97], [5.14, 8.51, 5.03], [2.69, 8.84, 5.53], [6.4, 11.37, 5.59], [5.12, 9.97, 7.24], [3.95, 12.51, 7.33], [6.38, 12.85, 7.82], [3.85, 7.9, 7.89], [3.95, 13.94, 9.5], [6.25, 8.99, 9.66], [3.81, 9.34, 10.09], [2.67, 11.88, 10.16], [6.31, 10.6, 11.84], [5.11, 13.12, 11.96], [5.3, 8.38, 12.15], [2.71, 13.35, 12.26], [2.48, 9.66, 14.13], [5.07, 14.43, 14.14], [7.47, 14.21, 14.63], [3.84, 11.62, 14.81], [5.1, 13.06, 16.36], [6.23, 10.49, 16.41], [3.79, 10.16, 16.9], [4.99, 7.64, 16.98], [6.25, 9.0, 18.65], [3.89, 13.95, 18.7], [6.34, 13.62, 19.2], [2.63, 11.09, 19.26], [3.9, 12.49, 20.91], [5.06, 9.95, 20.99], [2.63, 9.6, 21.5], [5.16, 14.56, 21.57], [5.05, 8.47, 23.24], [2.74, 13.44, 23.26], [5.19, 13.08, 23.77], [6.33, 10.56, 23.83], [5.12, 6.97, 2.63], [5.02, 2.37, 3.25], [2.58, 3.51, 5.0], [3.84, 6.37, 5.56], [0.03, 0.02, 7.28], [1.29, 2.87, 7.9], [3.74, 4.02, 9.56], [4.99, 6.84, 10.13], [4.9, 4.55, 14.12], [3.58, 1.66, 14.62], [1.16, 0.54, 16.29], [1.26, 5.13, 16.93], [3.69, 3.98, 18.68], [2.43, 1.12, 19.24], [6.22, 7.48, 20.96], [4.97, 4.6, 21.53], [2.51, 3.47, 23.23], [1.23, 0.61, 23.86], [6.5, 14.45, 2.63], [6.4, 9.85, 3.25], [3.96, 10.99, 5.0], [5.22, 13.85, 5.56], [1.4, 7.5, 7.3], [2.67, 10.36, 7.86], [5.12, 11.48, 9.57], [6.39, 14.38, 10.15], [2.57, 8.07, 11.98], [3.83, 10.94, 12.36], [6.26, 12.03, 14.11], [4.97, 9.15, 14.58], [2.54, 8.01, 16.33], [2.64, 12.63, 16.91], [5.07, 11.47, 18.66], [3.81, 8.6, 19.23], [7.6, 14.96, 20.97], [6.34, 12.09, 21.53], [3.89, 10.95, 23.23], [2.61, 8.09, 23.86], [2.44, 3.51, 12.32]], "top_of_the_easiest_route_A": [[5.22, 5.35, 0.4], [2.6, 0.58, 0.45], [0.2, 0.77, 0.92], [3.83, 3.39, 1.12], [1.33, 4.38, 25.55], [2.51, 1.89, 25.68], [2.54, 6.44, 25.9], [4.92, 1.69, 26.01], [6.6, 12.84, 0.4], [3.98, 8.06, 0.45], [1.58, 8.26, 0.92], [5.21, 10.88, 1.12], [2.71, 11.86, 25.55], [3.89, 9.37, 25.68], [3.92, 13.92, 25.9], [6.3, 9.17, 26.01], [1.4, 2.96, 0.41], [2.74, 5.87, 0.96], [4.99, 6.91, 25.63], [3.79, 4.06, 26.09], [2.78, 10.45, 0.41], [4.12, 13.36, 0.96], [6.37, 14.4, 25.63], [5.17, 11.55, 26.09], [2.58, 1.94, 2.65], [1.45, 4.5, 2.72], [3.89, 4.84, 3.21], [2.69, 7.37, 3.27], [1.43, 5.99, 4.94], [3.78, 1.03, 4.98], [1.34, 1.37, 5.51], [5.05, 3.92, 5.53], [3.76, 2.51, 7.13], [2.58, 5.0, 7.19], [5.04, 5.4, 7.78], [2.5, 0.41, 7.86], [2.69, 6.35, 9.19], [4.78, 1.72, 9.29], [2.43, 1.9, 10.18], [1.26, 4.53, 10.22], [4.84, 2.88, 11.68], [3.66, 5.64, 11.95], [3.52, 1.1, 12.64], [1.29, 5.7, 12.55], [1.13, 1.96, 14.11], [3.63, 6.94, 14.17], [6.03, 6.7, 14.68], [2.39, 4.01, 14.92], [3.67, 5.54, 16.36], [4.82, 2.99, 16.55], [2.34, 2.61, 17.06], [3.55, 0.12, 17.09], [4.83, 1.5, 18.7], [2.48, 6.45, 18.74], [4.93, 6.12, 19.25], [1.21, 3.58, 19.32], [2.5, 4.99, 20.95], [3.66, 2.45, 21.03], [1.22, 2.1, 21.54], [3.76, 7.07, 21.6], [3.66, 0.98, 23.26], [1.34, 5.94, 23.29], [3.8, 5.59, 23.78], [4.94, 3.07, 23.84], [3.96, 9.44, 2.66], [2.83, 11.99, 2.73], [5.27, 12.32, 3.23], [4.07, 14.85, 3.29], [2.81, 13.49, 4.96], [5.17, 8.52, 5.0], [2.72, 8.86, 5.48], [6.44, 11.41, 5.58], [5.18, 10.01, 7.21], [3.99, 12.57, 7.31], [6.39, 12.84, 7.8], [3.91, 7.98, 7.82], [4.06, 13.98, 9.6], [6.24, 9.04, 9.6], [3.69, 9.28, 10.13], [2.63, 11.89, 10.14], [6.25, 10.51, 11.87], [5.11, 13.06, 11.85], [4.73, 8.41, 12.22], [2.66, 13.24, 12.31], [2.34, 9.55, 14.13], [4.96, 14.5, 14.16], [7.36, 14.17, 14.78], [3.76, 11.58, 14.86], [5.04, 13.03, 16.39], [6.2, 10.43, 16.46], [3.76, 10.14, 16.93], [4.93, 7.6, 17.04], [6.21, 8.97, 18.71], [3.85, 13.92, 18.76], [6.31, 13.58, 19.26], [2.6, 11.07, 19.32], [3.88, 12.47, 20.95], [5.04, 9.93, 21.03], [2.6, 9.59, 21.53], [5.14, 14.55, 21.6], [5.04, 8.46, 23.26], [2.72, 13.43, 23.29], [5.18, 13.07, 23.78], [6.32, 10.55, 23.85], [5.14, 6.98, 2.63], [5.03, 2.38, 3.22], [2.6, 3.51, 4.94], [3.87, 6.39, 5.51], [0.08, 0.04, 7.28], [1.34, 2.89, 7.87], [3.69, 4.02, 9.48], [4.98, 6.89, 10.13], [1.12, 0.52, 11.88], [2.44, 3.42, 12.46], [4.78, 4.5, 14.12], [1.1, 0.48, 16.43], [1.21, 5.11, 16.97], [3.66, 3.97, 18.72], [2.38, 1.09, 19.3], [6.2, 7.45, 21.0], [4.94, 4.59, 21.56], [2.5, 3.46, 23.25], [1.22, 0.6, 23.88], [6.51, 14.45, 2.62], [6.42, 9.86, 3.23], [3.99, 11.01, 4.99], [5.25, 13.87, 5.53], [1.45, 7.51, 7.23], [2.73, 10.44, 7.77], [5.06, 11.46, 9.55], [7.67, 14.96, 10.93], [3.76, 10.88, 12.41], [6.19, 11.96, 14.18], [4.89, 9.1, 14.68], [2.5, 7.99, 16.39], [2.6, 12.61, 16.98], [5.03, 11.45, 18.72], [3.77, 8.59, 19.27], [7.58, 14.94, 21.0], [6.32, 12.07, 21.57], [3.88, 10.94, 23.26], [2.6, 8.09, 23.87], [3.56, 1.66, 14.98]]}, "notes_on_the_results": {"doubts": ["For Ru in place of Ti, with one Ti vacancy, at the boundary: in this narrow cell it can travel through its periodic image, by a closed row of displaced atoms or by leaving a part of itself behind, which is no lone defect's route. Such forms, and the hops whose proposed paths do so, were set aside. ", "For Ru in place of Ti, with one Ti vacancy, at the boundary: its route along the normal to [10-1] passes a form with an atom on another element's site, and such routes weren't sought systematically."]}, "run_times": ["search for forms and paths on the learned potential PET-MAD, 2 runs (143 atoms): 1,793 to 4,948 s each on 16 vCPUs (AMD EPYC, Intel Xeon).", "r²SCAN relaxations of forms, paths and saddles in the DFT code, 22 runs (143 atoms): 23 to 293 s each on one H100.", "force constants on the learned potential PET-MAD, from which DFT's optimiser starts, 16 runs (143 atoms): 33 to 635 s each on 8 vCPUs (AMD EPYC, Intel Xeon).", "search for forms and paths on the learned potential PET-MAD, 27 runs (95 to 143 atoms): 2 to 2,459 s each on 8 vCPUs (AMD EPYC, Intel Xeon).", "r²SCAN single point, with a search for lower electronic states, in the DFT code, 16 runs (143 to 144 atoms): 34 to 47 s each on one H100.", "PBEsol stresses of the perfect crystal, for its lattice, in the DFT code (6 atoms): 76 s on 16 vCPUs (AMD EPYC).", "PBEsol single point, with a search for lower electronic states, in the DFT code, 4 runs (143 to 144 atoms): 18 to 19 s each on one H100.", "RPBE stresses of the perfect crystal, for its lattice, in the DFT code (6 atoms): 59 s on 16 vCPUs (AMD EPYC).", "RPBE single point, with a search for lower electronic states, in the DFT code, 4 runs (143 to 144 atoms): 19 to 25 s each on one H100.", "r²SCAN relaxations of forms, paths and saddles in the DFT code, 17 runs (95 atoms): 196 to 1,194 s each on 8 vCPUs (AMD EPYC 9755).", "r²SCAN single point, with a search for lower electronic states, in the DFT code, 7 runs (95 to 96 atoms): 472 to 600 s each on 8 vCPUs (AMD EPYC, AMD EPYC 9755).", "PBEsol single point, with a search for lower electronic states, in the DFT code, 4 runs (95 to 96 atoms): 206 to 252 s each on 8 vCPUs (AMD EPYC, AMD EPYC 9755).", "RPBE single point, with a search for lower electronic states, in the DFT code, 4 runs (95 to 96 atoms): 165 to 208 s each on 8 vCPUs (AMD EPYC, AMD EPYC 9755)."]}